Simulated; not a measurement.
{"formula": "Ca4Mg3Ir2", "space_group": "C2/m", "property": "Bader charges", "method": {"name": "r²SCAN, with Bader's analysis of the density", "program": "our DFT code", "known_error": "In our tests on over 100 crystals, our DFT code's and VASP's mean charges of an element differed by 0.01 e in the median, and by about 0.3 e at most, in perchlorates, where our DFT code's match a calculation with all the electrons."}, "notes": ["Sites are numbered by element in the order of the structure's list, and are given only where an element's atoms differ by 0.05 e or more.", "A Bader charge is not an oxidation state: in a salt it's usually smaller, and in an alloy it also counts how the atoms share the space.", "Our own script averages the atoms' charges, and gives any maximum of the density on a bond between two like atoms of a non-metal or metalloid to those atoms.", "Electrons between the atoms, as in an electride, count as an atom's unless the density has a maximum there.", "The values leave out spin–orbit coupling."], "structure": {"cell": {"a": 15.838, "b": 4.234, "c": 7.485, "beta": 109.65}, "sites": [["Ca", "4i", 0.2268, 0, 0.1623], ["Ca", "4i", 0.4205, 0, 0.6592], ["Mg", "2a", 0, 0, 0], ["Mg", "4i", 0.094, 0, 0.7222], ["Ir", "4i", 0.4007, 0, 0.0559]], "relaxed_in": "r²SCAN", "starting_structure": "a calculated one from the Alexandria database"}, "values": {"mean_charges_e": {"Ca": 1.2, "Mg": 0.72, "Ir": -3.48}, "charges_of_unlike_sites_e": {"Mg1": 1.3, "Mg2": 0.43}, "mean_basin_volumes_Å3": {"Ca": 18.8, "Mg": 20.2, "Ir": 50.2}}, "ground_state": {"method": "r²SCAN", "program": "our DFT code", "energy_above_hull_meV_per_atom": 45, "magnetic_order": "none"}, "run_times": {"this_property": ["Our DFT code, r²SCAN single point with Bader charges (9 atoms, 432 k-points): 16 s on 16 vCPUs (AMD EPYC)."]}}